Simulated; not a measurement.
{"formula": "Li3PuCl8", "space_group": "R-3m", "property": "relaxed structure and formation energy", "method": {"name": "r²SCAN+rVV10", "program": "dft", "known_error": "On compounds of Pa to Cm in our tests, with or without rVV10, it missed over 50 measured formation enthalpies by 0.07 to 0.08 eV per atom and 147 volumes by 2.2% on average."}, "notes": ["A learned potential took the relaxation's first steps, and DFT finished it. No distortion of lower symmetry was looked for, except any that an order of spins or orbitals brings, so the crystal may be unstable against one.", "The values with spin–orbit coupling rest on a further run, with no atom moved and the spins started along c. All the others leave it out. With Pa to Cm we haven't tested the coupling's effect on the formation energy against measurement, and it can differ much between functionals and between programs.", "The hull is built from a list of measured and predicted phases of these elements, in the same method. Most of those were relaxed by a learned potential and then loosely by DFT, which in a few left the potential's cell as it was.", "In our tests the cohesive energies of Th to Cm missed by up to 1 eV per atom.", "The density takes Pu's mass number as 244.", "A label such as Cl1 counts that element's sites, in the structure's order.", "The formation energy is relative to bcc Li, distorted δ-Pu (not its usual form, antiferromagnetic in r²SCAN+rVV10, unlike the real metal) and Cl₂ molecules.", "Our list of phases has no other structure of this formula, so none was compared.", "A partly filled 5f shell has several states in r²SCAN, and a calculation can end in one that is up to 0.1 eV per atom above the lowest, with another gap and another ranking of the magnetic orders.", "The moments on plutonium are the spins alone, without the orbital moment, which opposes the spin and is usually as large or larger. The real moments on plutonium, and their order, may be quite different, or they may vanish.", "Plutonium has no stable isotope, so this crystal is radioactive.", "Its gap is called direct or indirect in the zone of the magnetic cell, which is twice as large as the crystal's primitive cell and folds its bands. r²SCAN puts the filled 5f levels of plutonium too high and the empty ones too low, so the real gap may be much wider than r²SCAN's, as it was by 1.5 to 2 eV in our tests of three dioxides.", "r²SCAN+rVV10 can choose the wrong magnetic order, or give one to a crystal that really has none."], "caution": "Some of these results are doubtful; see the notes after them.", "values": {"formation_energy_eV_per_atom": -1.875, "energy_above_hull_meV_per_atom": 102, "cohesive_energy_eV_per_atom": 3.46, "band_gap_eV": 0.34, "gap_is_direct": false, "least_direct_gap_eV": 0.35, "density_g_per_cm3": 3.28, "volume_Å3_per_atom": 23.17, "magnetic_order": "antiferromagnetic", "kind_of_order_is_decided_in_this_method": false, "net_moment_μB_per_formula_unit": 0.0, "formation_energy_with_spin_orbit_eV_per_atom": -1.898, "band_gap_with_spin_orbit_eV": 0.41, "dimensions_of_bonding": 2, "is_polar": false, "nearest_neighbours_Å": {"Li–Cl": 2.42, "Pu–Cl": 2.52}, "neighbours": {"Li": "6 Cl (2 at 2.42 and 4 at 2.67 Å) [LiCl₆ octahedron, uneven bonds, angles 84 to 96°]", "Pu": "6 Cl at 2.52 Å [PuCl₆ octahedron]", "Cl1": "3 Li at 2.42 Å", "Cl2": "1 Pu at 2.52 Å and 2 Li at 2.67 Å"}, "shortest_distances_of_other_pairs_Å": {"Li–Li": 3.74, "Li–Pu": 3.74}, "lowest_mixture_of_other_formulas": [{"formula": "LiCl", "space_group": "Fm-3m", "share_of_atoms": 0.5, "formation_energy_eV_per_atom": -2.126, "structure_is_from": "the Materials Project"}, {"formula": "PuCl4", "space_group": "C2/c", "share_of_atoms": 0.417, "formation_energy_eV_per_atom": -2.151, "structure_is_by_analogy": true}, {"formula": "Cl2", "space_group": "Cmce", "share_of_atoms": 0.083, "formation_energy_eV_per_atom": -0.207, "structure_is_from": "the Materials Project"}], "energy_above_that_mixture_meV_per_atom": 102}, "structure": {"cell": {"a": 7.485, "c": 17.187}, "sites": [["Li", "9d", 0.5, 0, 0.5], ["Pu", "3b", 0, 0, 0.5], ["Cl", "6c", 0, 0, 0.2298], ["Cl", "18h", 0.1575, 0.8425, 0.5855]], "relaxed_in": "r²SCAN+rVV10", "before_relaxation": {"source": "a calculated one from the Alexandria database", "space_group": "C2/m", "cell": {"a": 13.357, "b": 7.708, "c": 7.849, "beta": 125.53}, "sites": [["Li", "2a", 0, 0, 0], ["Li", "4e", 0.25, 0.25, 0], ["Pu", "2b", 0, 0.5, 0], ["Cl", "4i", 0.2202, 0, 0.1569], ["Cl", "4i", 0.2666, 0, 0.7698], ["Cl", "8j", 0.0015, 0.2679, 0.2306]]}}, "notes_on_the_results": {"notes": ["The crystal's relaxation began in space group C2/m with 12 atoms in the primitive cell, and ended within 0.03 Å of the higher symmetry of space group R-3m.", "Through its 6 Cl, Li shares edges with 4 Li and 2 Pu. Through its 6 Cl, Pu shares edges with 6 Li.", "The strongest bonds, judged by their lengths, form layers, and the shortest contact between those is Cl–Cl at 3.60 Å.", "The magnetic order is undecided, since the states that were compared may fill their orbitals differently.", "Spin–orbit coupling changes the gap by at most a third, and on average narrows the direct gaps by under a third of the least one, so the bands are taken not to be inverted by it."]}, "run_times": {"relaxation_and_ground_state": ["The learned potential PET-OMat, first guess at the structure, which DFT may not use (12 atoms): 7 s on 4 vCPUs (AMD EPYC).", "r²SCAN+rVV10 single point, 4 runs (12 atoms, spin-polarised): from 59 s (48 k-points, light settings) to 79 s (3×3×3 k-mesh) on 4 vCPUs (Intel Xeon), summing to 4.3 min.", "r²SCAN+rVV10 single point, 12 runs (spin-polarised): from 26 s (24 atoms, 24 k-points, light settings) to 1.9 min (24 atoms, 32 k-points, light settings) on 16 vCPUs (Intel Xeon), summing to 9.6 min.", "r²SCAN+rVV10 relaxation, 7 runs (spin-polarised): from 69 s (12 atoms, 4×4×4 k-mesh, 2 steps) to 8.6 min (24 atoms, 108 k-points, 5 steps) on 16 vCPUs (Intel Xeon), summing to 36 min.", "r²SCAN+rVV10 single point with band energies, 3 runs (24 atoms, spin-polarised): from 3.0 min (24 k-points, bands at 12 k-points) to 4.3 min (32 k-points, bands at 86 k-points) on 16 vCPUs (Intel Xeon), summing to 11 min.", "r²SCAN+rVV10+SOC single point with band energies, 2 runs (24 atoms, 24 k-points): 8.1 min (bands at 12 k-points) and 43 min (with a search for the band edges over many further k-points) on 16 vCPUs (Intel Xeon).", "Together these used 29 vCPU-hours."]}}